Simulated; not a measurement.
{"formula": "MgCrSi2O6", "space_group": "C2/c", "property": "orbital make-up of the electronic states", "method": {"name": "r²SCAN+U (U = 1 eV on Cr), with Löwdin's projections of the states", "program": "our DFT code", "known_error": "In our tests on eleven compounds of Cr to Ni, VASP's U, which acts on other orbitals than our DFT code's, gave the d states 1 to 9 points more of the valence edge, in one made the lowest empty state another band's, and moved the d states' centre up by up to 0.4 eV and the anion's p down by up to 0.6 in the five where those were compared, while another choice of orbitals often changes a share by 10 to 60% of itself."}, "notes": ["Our DFT code projects the states on free atoms' orbitals, made orthogonal by Löwdin's method, and our own script averages over energy, so counts and shares are approximate.", "A shell's centre is the mean energy of the middle 80% of its filled states, over all its element's atoms, and its marks are the means around their 10% and 90% points. Its count includes its share of the bonds, so a formally empty shell has one too.", "What a shell has below the lowest energy that is counted, as in the 2s bands of N, O and F, is left out, so its count can be short.", "Energies are from the valence-band top, and states are counted down to −12 eV. A shell may have gaps between its marks, so its centre is a mean and needn't be a level. Weight in a distant band can pull a mark far out, and the centre too.", "The U lowers the filled states of the shell that it acts on and raises the empty ones, so these figures depend on its size.", "The shares of the highest filled and the lowest empty state are means over any states that are degenerate with them. Those within 0.3 eV can differ, since a flatter band nearby can outweigh that state.", "The rest of the states lies in shells that aren't named, such as most elements' outer s, or in no orbital, as between the atoms. Most metals' empty p shells aren't projected on, so their neighbours' counts and shares take in part of that weight.", "The remaining notes are on the crystal's structure and ground state.", "In our tests on oxides, the gap in r²SCAN with a U missed measured ones by 0.5 eV on average, and was about as often too wide as too narrow.", "r²SCAN+U can choose the wrong magnetic order, or give one to a crystal that really has none."], "caution": "The crystal's structure or ground state is in some doubt; see the notes after the results.", "structure": {"cell": {"a": 9.803, "b": 8.918, "c": 5.321, "beta": 110.48}, "sites": [["Mg", "4e", 0, 0.0953, 0.25], ["Cr", "4e", 0, 0.7335, 0.25], ["Si", "8f", 0.2041, 0.4109, 0.2281], ["O", "8f", 0.1201, 0.0866, 0.6525], ["O", "8f", 0.125, 0.2513, 0.1462], ["O", "8f", 0.144, 0.5043, 0.9426]], "relaxed_in": "r²SCAN+U (U = 1 eV on Cr)", "starting_structure": "a calculated one from the Alexandria database"}, "values": {"filled_shells": {"Cr 3d": {"electrons_per_atom": 4.4, "centre_eV": -1.52, "lower_mark_eV": -5.3, "upper_mark_eV": 0.0}, "Si 3p": {"electrons_per_atom": 0.9, "centre_eV": -7.07, "lower_mark_eV": -9.5, "upper_mark_eV": -4.6}, "O 2p": {"electrons_per_atom": 5.2, "centre_eV": -5.29, "lower_mark_eV": -8.4, "upper_mark_eV": -3.4}}, "shares_within_0.3_eV_of_the_valence_band_top_percent": {"Cr 3d": 79, "O 2p": 16, "Si 3p": 1, "the rest": 4}, "shares_within_0.3_eV_of_the_conduction_band_bottom_percent": {"Cr 3d": 70, "O 2p": 14, "Si 3p": 2, "the rest": 14}, "shares_of_the_highest_filled_state_percent": {"Cr 3d": 78, "O 2p": 16, "Si 3p": 1, "the rest": 4}, "shares_of_the_lowest_empty_state_percent": {"Cr 3d": 70, "O 2p": 12, "Si 3p": 3, "the rest": 15}}, "ground_state": {"method": "r²SCAN+U", "program": "our DFT code", "energy_above_hull_meV_per_atom": 43, "magnetic_order": "antiferromagnetic"}, "notes_on_the_results": {"notes": ["The remaining notes are on the crystal's structure and ground state.", "Another structure of this formula, one from the Materials Project in space group Pbca, lies 5 meV per atom below the crystal.", "The lowest calculated mixture of competing phases rests on the fitted energy of Cr, with which that metal's compounds are usually off by 0.1 eV for each of its atoms, and seldom by over 0.3. Alloys and other metal-rich compounds of Cr are left out in r²SCAN+U, and one of them might lower the mixture.", "The electrons with a U may settle in several states, and this is the lowest that a search found in this cell."]}, "run_times": {"this_property": ["Our DFT code, r²SCAN+U single point with density of states (20 atoms, 80 k-points, 891-point k-mesh for the density of states, spin-polarised): 2.0 min on 16 vCPUs (AMD EPYC)."]}}